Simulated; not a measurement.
{"formula": "Na3CaIn3Cl8", "space_group": "R-3m", "property": "refractive index and optical absorption", "method": {"name": "r²SCAN+rVV10 by independent particles, moved to HSE06's gap, without excitons, local fields, phonons or spin–orbit coupling", "program": "dft", "known_error": "In our tests on 54 crystals with direct gaps over 1.2 eV, it missed the refractive index measured below the gap by 3% on average, while Abbe numbers were about a quarter too high, and absorption near the edge was often only half the measured."}, "notes": ["The onsets share the error of HSE06's gap. In our tests on 31 oxides and halides of Zn, Cd, Ga, In, Ge, Sn or Sb, HSE06's gap was nearly always narrower than the measured one, by 0.55 eV on average.", "Coordinates of k are in the reciprocal axes of the conventional cell.", "The remaining notes are on the crystal's structure and ground state.", "The gap of a halide in r²SCAN+rVV10 is typically 25 to 35% too narrow, by our tests."], "values": {"refractive_index_at_long_wavelengths": 1.88, "electronic_permittivity": 3.54, "refractive_index_at_589_nm": 1.96, "refractive_index_at_589_nm_by_polarisation": {"across c": 1.95, "along c": 1.97}, "birefringence_at_long_wavelengths": 0.032, "birefringence_at_589_nm": 0.016, "abbe_number": 15, "onset_of_direct_absorption_at_1_per_μm_eV": 3.64, "onset_above_band_gap_eV": 0.54, "onset_of_direct_absorption_at_10_per_μm_eV": 3.7, "direct_absorption_at_589_nm_per_μm": 0, "efficiency_of_an_ideal_solar_cell_0.5_μm_thick_by_direct_absorption_percent": 0.6}, "structure": {"cell": {"a": 8.026, "c": 22.272}, "sites": [["Na", "9d", 0.5, 0, 0.5], ["Ca", "3b", 0, 0, 0.5], ["In", "9e", 0.5, 0, 0], ["Cl", "6c", 0, 0, 0.2359], ["Cl", "18h", 0.1623, 0.8377, 0.5688]], "relaxed_in": "r²SCAN+rVV10", "starting_structure": "a calculated one from the Alexandria database"}, "ground_state": {"method": "r²SCAN+rVV10", "program": "dft", "energy_above_hull_meV_per_atom": 51, "magnetic_order": "none"}, "notes_on_the_results": {"notes": ["Every transition is moved up by 0.54 eV, which makes the least direct gap 3.55 eV, as in HSE06. The band gap in HSE06 is 3.10 eV, and without phonons nothing is absorbed between the two.", "The transition across r²SCAN+rVV10's least direct gap, at the zone-boundary point k = (0, 0, 1.5), is forbidden or nearly so: its Kane energy 2|p|²/m is under 0.01 eV. The first transition at that point whose mean Kane energy is 1 eV or more lies 0.13 eV higher.", "Some polarisation reaches 1 per μm at 3.63 eV, and at 4.39 eV all of them do, a spread of 0.76 eV. By axis, it is first reached at 3.63 eV across c and 4.39 eV along c.", "Up to 11 eV, the mean ε₂, smoothed by 0.1 eV, has 5 peaks, of which the lowest in energy and the most prominent are 2.0 at 3.9 eV, 3.1 at 4.6 eV, 5.8 at 6.4 eV and 3.9 at 8.3 eV.", "Sunlight (AM1.5G) offers 1.4 mA/cm² above the band gap of 3.10 eV, of which a film 500 nm thick on a mirror, with no reflection at its front, absorbs 0.3 by direct transitions. With only the radiative loss of a perfect absorber with that gap, a film's efficiency would be 0.6%. With so indirect a gap a real film also absorbs with a phonon's help, as silicon does, and could be far more efficient."]}, "run_times": {"this_property": ["HSE06 single point with band energies (15 atoms, 25 k-points, bands at 3 k-points): 17 s on 16 vCPUs (AMD EPYC).", "r²SCAN+rVV10 single point with independent-particle optics (15 atoms, 50 k-points, 145 bands, k·p interpolation between the k-points): 71 s on 4 vCPUs (Intel Xeon).", "r²SCAN+rVV10 single point with independent-particle optics (15 atoms, 50 k-points, 1 k-point for the optics, 37 empty bands): 38 s on 4 vCPUs (Intel Xeon).", "Together these used 12 vCPU-minutes."]}}